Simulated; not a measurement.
{"material": "Ni₃Al on AlN(000-1)", "family": "contacts to nitride semiconductors", "design": {"semiconductor": "AlN", "face": "(000-1)", "contact": "Ni3Al"}, "name": "Ni₃Al on AlN(000-1)", "semiconductor": "AlN", "semiconductor_face": "(000-1)", "contact": "Ni3Al", "contact_structure": "Cu₃Au type", "contact_space_group": "Pm-3m", "spin": "collinear, started from parallel moments", "terminating_element": null, "segregated_element": null, "method": "Periodic cells of alternating semiconductor and contact, each with two interfaces and its own orientation of the contact, which takes the strain. The learned potential PET-MAD chose each cell's endings and arrangement. Our DFT code then relaxed all but the semiconductor's middle in r²SCAN (PAW, 480 eV). A barrier joins r²SCAN's Fermi level to the bulk's HSE06 band edges through the electrostatic potential in that middle, with spin–orbit coupling in the valence edge. It is the named face's, and the interface energy is the mean of that face's and the opposite one's. The interface energy is against the bulk semiconductor and the strained contact, whose strain energy is r²SCAN's, at the chemical potentials given, which are in the middle of any range that is left free, and against the pure element for any added atoms. What any stress in that crystal adds to their difference is taken out. The comparison with measurements doesn't test that strain energy. The interface energy with no reservoir has each cell at the potentials that favour it least, of those that the two crystals allow. A relaxation has settled once its forces are under 0.12 eV/Å and the next step promises under 0.03 eV, or once they are under 0.35 eV/Å and two steps have gained under 0.03 eV.", "check_against_measurements": {"summary": "This method failed its comparison with measurements on such contacts. Against published electron barriers of 13 contacts on GaN and AlN, it was 1.16 eV off (root mean square), though studies of n-type and p-type layers differ by more than that among themselves. Within one study, the difference between two contacts was 1.00 eV off, which is worse than the 0.42 eV of predicting none. AlGaN₂, BN, most compounds and interface energies are unchecked. That comparison came before the search was made to favour stoichiometric faces, and a rerun of most of its cases was still worse than predicting none. The calculated gaps of GaN and AlN are 3.15 and 5.61 eV, against a measured 3.43 (Liu et al., MRS Proceedings) and 6.02 (Physical Review B 82, 075208, 2010). So these values are this method's, and aren't known to be a real contact's.", "properties": {}}, "notes": ["with one cell, the barrier is that of the arrangement found, and another search could give a different one", "on this polar face the barrier is rough, as the potential's slope in the semiconductor's middle is followed in a straight line to the face", "every interface is clean and at 0 K; the search lets the outer 3 to 4 Å of each crystal mix, which for a reactive metal can take up most or all of the contact, as that may be only 11 Å thick", "the search is short and can miss the lowest arrangement, and the barriers have no image lowering or band bending", "the k-mesh is shifted to leave out the zone's centre, so states at a band's very edge aren't sampled; a negative barrier means that the Fermi level lies in the band, and its size is rough", "VASP supplied the band edges' small steps from the k-mesh to the true extrema, and the spin–orbit shift", "in choosing the cells, any more or less N than a stoichiometric face has was priced at whichever end of the semiconductor's range of chemical potentials favours it least", "the search could add or remove outer atoms, so the element that meets the contact needn't be the one that usually ends this face"], "electron_barrier_eV": 3.18, "hole_barrier_eV": 2.43, "hse06_band_gap_eV": 5.61, "interface_energy_J_per_m2": 2.05, "interface_energy_with_no_reservoir_J_per_m2": 2.28, "values_are": "means over the cells", "cells_without_a_result": 0, "barrier_standard_error_eV": 0.27, "barrier_standard_error_is": "from the 0.27 eV by which such a contact's cells usually scatter", "chemical_potentials_against_the_elements_eV": {"Al": -0.85, "N": -2.41, "Ni": -0.28}, "cells": [{"contact_face": "(111)", "contact_strains_percent": [-4.9, -4.9], "area_angstrom2": 58.5, "formula": "Al84N63Ni57", "electron_barrier_eV": 3.18, "hole_barrier_eV": 2.43, "interface_energy_J_per_m2": 2.05, "rough_electron_barrier_at_the_opposite_face_eV": 3.24, "k_mesh": [4, 4, 1], "largest_force_eV_per_angstrom": 0.092, "relaxation_settled": true, "thickest_mixed_layer_angstrom": 0.0, "contact_atoms": 78, "contact_atoms_over_3.6_angstrom_from_the_semiconductors": 59, "structure_from_the_learned_potential": {"lattice_angstrom": [[6.212, 5.38, 0.0], [-7.765, 2.69, 0.0], [1.077, -3.674, 37.09]], "species": ["Al", "Ni", "Ni", "Ni", "Ni", "Ni", "Ni", "Ni", "Ni", "Ni", "Al", "Al", "Ni", "Al", "Al", "Ni", "Ni", "Al", "Ni", "Ni", "Ni", "Ni", "Ni", "Ni", "Al", "Al", "Al", "Al", "Al", "Al", "Al", "N", "N", "N", "N", "N", "N", "N", "Al", "Al", "Al", "Al", "Al", "Al", "Al", "N", "N", "N", "N", "N", "N", "N", "Al", "Al", "Al", "Al", "Al", "Al", "Al", "N", "N", "N", "N", "N", "N", "N", "Al", "Al", "Al", "Al", "Al", "Al", "Al", "N", "N", "N", "N", "N", "N", "N", "Al", "Al", "Al", "Al", "Al", "Al", "Al", "N", "N", "N", "N", "N", "N", "N", "Al", "Al", "Al", "Al", "Al", "Al", "Al", "N", "N", "N", "N", "N", "N", "N", "Al", "Al", "Al", "Al", "Al", "Al", "Al", "N", "N", "N", "N", "N", "N", "N", "Al", "Al", "Al", "Al", "Al", "Al", "Al", "N", "N", "N", "N", "N", "N", "N", "Al", "Al", "Al", "Al", "Al", "Al", "Al", "N", "N", "N", "N", "N", "N", "N", "Al", "Al", "Al", "Ni", "Ni", "Ni", "Al", "Ni", "Ni", "Ni", "Al", "Al", "Ni", "Ni", "Ni", "Ni", "Ni", "Ni", "Ni", "Ni", "Ni", "Ni", "Ni", "Ni", "Ni", "Ni", "Ni", "Al", "Al", "Al", "Ni", "Ni", "Ni", "Ni", "Ni", "Ni", "Ni", "Ni", "Ni", "Al", "Al", "Al", "Ni", "Ni", "Ni", "Ni", "Ni", "Ni", "Ni", "Ni", "Ni", "Al", "Al", "Al"], "cartesian_positions_angstrom": [[-4.699, 4.565, -14.869], [1.502, 3.672, -14.813], [0.728, 1.42, -14.808], [-5.473, 2.317, -14.799], [-2.364, 5.02, -14.792], [3.839, 4.122, -14.802], [-3.14, 2.771, -14.797], [2.284, 5.929, -14.771], [-0.802, 3.212, -14.765], [-1.61, 7.244, -14.757], [-1.597, 0.977, -14.694], [-0.044, 5.463, -14.622], [1.783, 2.322, -12.788], [2.532, 4.561, -12.778], [-6.758, 2.766, -12.763], [-4.442, 3.237, -12.76], [-3.676, 5.449, -12.756], [-2.107, 3.681, -12.754], [0.233, 4.1, -12.554], [-0.544, 1.872, -12.578], [1.002, 6.376, -12.539], [4.863, 5.004, -12.557], [-2.89, 1.439, -12.561], [-1.354, 5.909, -12.508], [1.548, 2.68, -10.351], [-4.648, 2.686, -10.345], [-3.115, 5.388, -10.334], [0.001, 5.382, -10.327], [-1.532, 2.636, -10.24], [3.146, 5.428, -10.23], [6.154, 5.379, -10.222], [-6.221, 3.57, -9.702], [-3.091, 3.587, -9.7], [3.096, 3.602, -9.7], [0.007, 3.585, -9.687], [1.552, 6.282, -9.68], [-1.559, 6.265, -9.675], [-1.55, 0.898, -9.557], [-6.209, 3.584, -7.773], [-3.105, 3.59, -7.772], [3.1, 3.586, -7.771], [0.006, 3.589, -7.762], [1.547, 6.28, -7.757], [-1.555, 6.268, -7.752], [-1.553, 0.898, -7.677], [1.553, 2.684, -7.187], [-3.113, 5.38, -7.185], [-4.656, 2.693, -7.186], [0.0, 5.378, -7.177], [-1.552, 2.706, -7.165], [3.093, 5.374, -7.164], [-1.541, 8.06, -7.165], [-4.657, 2.692, -5.274], [-3.109, 5.379, -5.274], [-1.552, 2.699, -5.262], [0.001, 5.379, -5.269], [0.008, -0.005, -5.261], [1.554, 2.687, -5.275], [3.098, 5.375, -5.261], [-6.209, 3.587, -4.683], [3.104, 3.583, -4.684], [-3.108, 3.588, -4.683], [-1.555, 6.271, -4.684], [-1.553, 0.896, -4.691], [0.005, 3.586, -4.683], [1.55, 6.28, -4.684], [-6.212, 3.586, -2.781], [3.106, 3.586, -2.781], [-3.106, 3.586, -2.781], [-1.553, 6.276, -2.781], [-1.553, 0.897, -2.781], [0.0, 3.586, -2.781], [1.553, 6.276, -2.781], [-4.659, 2.69, -2.193], [-3.106, 5.38, -2.193], [-1.553, 2.69, -2.193], [0.0, 5.38, -2.193], [0.0, 0.0, -2.193], [1.553, 2.69, -2.193], [3.106, 5.38, -2.193], [-4.659, 2.69, -0.294], [-3.106, 5.38, -0.294], [-1.553, 2.69, -0.294], [0.0, 5.38, -0.294], [0.0, 0.0, -0.294], [1.553, 2.69, -0.294], [3.106, 5.38, -0.294], [-6.212, 3.586, 0.294], [3.106, 3.586, 0.294], [-3.106, 3.586, 0.294], [-1.553, 6.276, 0.294], [-1.553, 0.897, 0.294], [0.0, 3.586, 0.294], [1.553, 6.276, 0.294], [-6.212, 3.586, 2.193], [3.106, 3.586, 2.193], [-3.106, 3.586, 2.193], [-1.553, 6.276, 2.193], [-1.553, 0.897, 2.193], [0.0, 3.586, 2.193], [1.553, 6.276, 2.193], [-4.659, 2.69, 2.781], [-3.106, 5.38, 2.781], [-1.553, 2.69, 2.781], [0.0, 5.38, 2.781], [0.0, 0.0, 2.781], [1.553, 2.69, 2.781], [3.106, 5.38, 2.781], [-4.654, 2.69, 4.684], [-3.107, 5.38, 4.673], [-1.552, 2.69, 4.674], [-0.001, 5.376, 4.684], [-0.001, 0.004, 4.684], [1.555, 2.692, 4.673], [3.108, 5.378, 4.673], [-6.209, 3.595, 5.269], [3.106, 3.586, 5.283], [-3.096, 3.591, 5.279], [-1.562, 6.274, 5.269], [-1.562, 0.902, 5.28], [0.001, 3.575, 5.28], [1.56, 6.269, 5.27], [-1.571, 6.272, 7.162], [1.566, 6.262, 7.163], [-6.206, 3.606, 7.162], [-1.564, 0.901, 7.175], [-3.097, 3.595, 7.174], [0.003, 3.574, 7.175], [3.107, 3.586, 7.178], [-0.002, 0.008, 7.712], [-0.006, 5.372, 7.713], [-4.65, 2.688, 7.713], [-1.553, 2.69, 7.816], [3.119, 5.361, 7.814], [1.563, 2.71, 7.814], [-3.126, 5.377, 7.815], [-7.73, 2.684, 9.578], [-4.679, 2.664, 9.578], [-0.01, 5.41, 9.579], [-1.55, 2.689, 9.719], [3.111, 5.359, 9.734], [1.571, 2.702, 9.734], [-3.124, 5.386, 9.734], [-1.554, 6.286, 10.138], [-6.201, 3.581, 10.138], [1.545, 6.269, 10.136], [-0.0, 3.629, 10.281], [-3.141, 3.562, 10.282], [-1.513, 0.875, 10.283], [3.107, 3.587, 10.504], [-3.738, 3.422, 12.039], [-1.093, 0.426, 12.04], [0.175, 4.21, 12.041], [-1.275, 6.302, 12.018], [-6.324, 3.329, 12.019], [1.386, 6.503, 12.016], [3.109, 3.585, 12.544], [0.871, 3.096, 13.912], [3.805, 5.759, 13.909], [-3.121, 4.578, 13.912], [0.001, 7.168, 13.945], [-1.552, 2.685, 13.952], [-2.443, 6.745, 13.988], [-5.356, 4.118, 13.989], [1.59, 5.262, 13.981], [-0.804, 4.93, 14.023], [0.02, 0.912, 14.023], [-3.873, 2.211, 14.019], [-4.393, 4.951, 16.054], [-1.312, 1.333, 16.041], [0.271, 5.819, 16.053], [4.118, 4.472, 16.05], [-0.505, 3.566, 16.045], [-5.183, 2.696, 16.054], [1.828, 4.01, 16.048], [-2.844, 3.152, 16.039], [-1.3, 7.604, 16.058], [2.579, 6.267, 16.071], [-2.07, 5.382, 16.085], [1.041, 1.782, 16.089], [2.845, 4.927, 18.134], [-1.812, 4.027, 18.141], [-6.471, 3.131, 18.157], [-2.591, 1.793, 18.123], [-1.029, 6.265, 18.152], [2.069, 2.685, 18.158], [1.294, 6.722, 18.132], [-3.362, 5.828, 18.152], [-0.263, 2.229, 18.149], [-4.144, 3.594, 18.131], [5.178, 5.37, 18.135], [0.517, 4.467, 18.134], [-3.886, 2.246, 20.194], [-2.319, 6.716, 20.24], [0.77, 3.123, 20.253], [-3.108, 4.487, 20.235], [0.011, 0.891, 20.256], [1.546, 5.367, 20.198], [-5.441, 4.04, 20.249], [3.893, 5.823, 20.2], [-0.784, 4.916, 20.239], [3.106, 3.587, 20.217], [-1.557, 2.681, 20.216], [0.002, 7.165, 20.215]]}, "structure_relaxed_in_r2scan": {"lattice_angstrom": [[6.212, 5.38, 0.0], [-7.765, 2.69, 0.0], [1.081, -3.66, 37.084]], "species": ["Al", "Ni", "Ni", "Ni", "Ni", "Ni", "Ni", "Ni", "Ni", "Ni", "Al", "Al", "Ni", "Al", "Al", "Ni", "Ni", "Al", "Ni", "Ni", "Ni", "Ni", "Ni", "Ni", "Al", "Al", "Al", "Al", "Al", "Al", "Al", "N", "N", "N", "N", "N", "N", "N", "Al", "Al", "Al", "Al", "Al", "Al", "Al", "N", "N", "N", "N", "N", "N", "N", "Al", "Al", "Al", "Al", "Al", "Al", "Al", "N", "N", "N", "N", "N", "N", "N", "Al", "Al", "Al", "Al", "Al", "Al", "Al", "N", "N", "N", "N", "N", "N", "N", "Al", "Al", "Al", "Al", "Al", "Al", "Al", "N", "N", "N", "N", "N", "N", "N", "Al", "Al", "Al", "Al", "Al", "Al", "Al", "N", "N", "N", "N", "N", "N", "N", "Al", "Al", "Al", "Al", "Al", "Al", "Al", "N", "N", "N", "N", "N", "N", "N", "Al", "Al", "Al", "Al", "Al", "Al", "Al", "N", "N", "N", "N", "N", "N", "N", "Al", "Al", "Al", "Al", "Al", "Al", "Al", "N", "N", "N", "N", "N", "N", "N", "Al", "Al", "Al", "Ni", "Ni", "Ni", "Al", "Ni", "Ni", "Ni", "Al", "Al", "Ni", "Ni", "Ni", "Ni", "Ni", "Ni", "Ni", "Ni", "Ni", "Ni", "Ni", "Ni", "Ni", "Ni", "Ni", "Al", "Al", "Al", "Ni", "Ni", "Ni", "Ni", "Ni", "Ni", "Ni", "Ni", "Ni", "Al", "Al", "Al", "Ni", "Ni", "Ni", "Ni", "Ni", "Ni", "Ni", "Ni", "Ni", "Al", "Al", "Al"], "cartesian_positions_angstrom": [[-4.703, 4.557, -14.873], [1.502, 3.662, -14.807], [0.724, 1.41, -14.793], [-5.478, 2.307, -14.796], [-2.37, 5.008, -14.789], [3.837, 4.115, -14.796], [-3.143, 2.758, -14.789], [2.283, 5.922, -14.775], [-0.805, 3.197, -14.76], [-1.614, 7.231, -14.755], [-1.6, 0.966, -14.669], [-0.046, 5.451, -14.61], [1.781, 2.324, -12.784], [2.534, 4.56, -12.781], [-6.765, 2.76, -12.765], [-4.453, 3.236, -12.764], [-3.673, 5.443, -12.762], [-2.109, 3.671, -12.756], [0.226, 4.106, -12.568], [-0.553, 1.872, -12.575], [0.996, 6.367, -12.56], [4.868, 5.005, -12.552], [-2.896, 1.429, -12.556], [-1.346, 5.902, -12.534], [1.553, 2.685, -10.347], [-4.651, 2.69, -10.348], [-3.114, 5.389, -10.336], [-0.002, 5.385, -10.333], [-1.525, 2.64, -10.245], [3.14, 5.432, -10.232], [6.155, 5.376, -10.226], [-6.221, 3.573, -9.695], [-3.089, 3.587, -9.695], [3.097, 3.605, -9.69], [0.014, 3.583, -9.674], [1.552, 6.291, -9.671], [-1.566, 6.266, -9.663], [-1.55, 0.899, -9.554], [-6.209, 3.583, -7.783], [-3.103, 3.59, -7.783], [3.101, 3.588, -7.78], [0.009, 3.588, -7.771], [1.548, 6.284, -7.768], [-1.557, 6.268, -7.763], [-1.552, 0.898, -7.689], [1.555, 2.684, -7.178], [-3.114, 5.38, -7.177], [-4.655, 2.696, -7.179], [0.001, 5.379, -7.174], [-1.55, 2.706, -7.16], [3.092, 5.376, -7.159], [-1.541, 8.061, -7.159], [-4.657, 2.693, -5.278], [-3.11, 5.379, -5.276], [-1.552, 2.699, -5.266], [0.0, 5.379, -5.274], [0.008, -0.004, -5.265], [1.554, 2.687, -5.278], [3.098, 5.376, -5.265], [-6.209, 3.587, -4.678], [3.104, 3.584, -4.678], [-3.107, 3.588, -4.677], [-1.554, 6.272, -4.679], [-1.553, 0.897, -4.685], [0.004, 3.587, -4.679], [1.55, 6.28, -4.679], [-6.212, 3.586, -2.781], [3.106, 3.586, -2.781], [-3.106, 3.586, -2.781], [-1.553, 6.276, -2.781], [-1.553, 0.897, -2.781], [0.0, 3.586, -2.781], [1.553, 6.276, -2.781], [-4.659, 2.69, -2.193], [-3.106, 5.38, -2.193], [-1.553, 2.69, -2.193], [0.0, 5.38, -2.193], [0.0, 0.0, -2.193], [1.553, 2.69, -2.193], [3.106, 5.38, -2.193], [-4.659, 2.69, -0.294], [-3.106, 5.38, -0.294], [-1.553, 2.69, -0.294], [0.0, 5.38, -0.294], [0.0, 0.0, -0.294], [1.553, 2.69, -0.294], [3.106, 5.38, -0.294], [-6.212, 3.586, 0.294], [3.106, 3.586, 0.294], [-3.106, 3.586, 0.294], [-1.553, 6.276, 0.294], [-1.553, 0.897, 0.294], [0.0, 3.586, 0.294], [1.553, 6.276, 0.294], [-6.212, 3.586, 2.193], [3.106, 3.586, 2.193], [-3.106, 3.586, 2.193], [-1.553, 6.276, 2.193], [-1.553, 0.897, 2.193], [0.0, 3.586, 2.193], [1.553, 6.276, 2.193], [-4.659, 2.69, 2.781], [-3.106, 5.38, 2.781], [-1.553, 2.69, 2.781], [0.0, 5.38, 2.781], [0.0, 0.0, 2.781], [1.553, 2.69, 2.781], [3.106, 5.38, 2.781], [-4.655, 2.688, 4.69], [-3.107, 5.378, 4.677], [-1.553, 2.688, 4.677], [-0.002, 5.374, 4.689], [-0.002, 0.001, 4.689], [1.554, 2.689, 4.676], [3.106, 5.377, 4.677], [-6.209, 3.592, 5.264], [3.106, 3.584, 5.272], [-3.096, 3.59, 5.271], [-1.561, 6.273, 5.264], [-1.562, 0.9, 5.271], [-0.0, 3.574, 5.271], [1.559, 6.268, 5.264], [-1.572, 6.268, 7.167], [1.566, 6.257, 7.167], [-6.205, 3.602, 7.167], [-1.563, 0.898, 7.173], [-3.096, 3.59, 7.173], [0.002, 3.571, 7.173], [3.106, 3.583, 7.172], [-0.003, 0.006, 7.698], [-0.007, 5.367, 7.698], [-4.648, 2.684, 7.696], [-1.552, 2.686, 7.805], [3.122, 5.358, 7.794], [1.562, 2.708, 7.795], [-3.129, 5.372, 7.794], [-7.732, 2.676, 9.576], [-4.681, 2.66, 9.574], [-0.009, 5.404, 9.577], [-1.552, 2.683, 9.723], [3.109, 5.351, 9.724], [1.572, 2.698, 9.725], [-3.126, 5.384, 9.724], [-1.556, 6.276, 10.107], [-6.204, 3.58, 10.107], [1.55, 6.264, 10.104], [0.002, 3.622, 10.273], [-3.143, 3.561, 10.268], [-1.516, 0.868, 10.272], [3.106, 3.581, 10.48], [-3.738, 3.419, 12.025], [-1.096, 0.421, 12.03], [0.172, 4.203, 12.032], [-1.23, 6.345, 12.023], [-6.302, 3.259, 12.019], [1.318, 6.507, 12.016], [3.109, 3.583, 12.532], [0.871, 3.097, 13.922], [3.812, 5.751, 13.918], [-3.123, 4.575, 13.908], [0.001, 7.164, 14.027], [-1.552, 2.681, 13.961], [-2.438, 6.748, 13.979], [-5.352, 4.113, 13.965], [1.583, 5.26, 13.966], [-0.789, 4.922, 14.019], [0.015, 0.903, 14.012], [-3.876, 2.22, 14.001], [-4.396, 4.962, 16.044], [-1.308, 1.338, 16.05], [0.277, 5.822, 16.07], [4.121, 4.483, 16.057], [-0.501, 3.575, 16.061], [-5.179, 2.713, 16.064], [1.83, 4.025, 16.054], [-2.844, 3.163, 16.041], [-1.305, 7.613, 16.078], [2.582, 6.285, 16.044], [-2.065, 5.387, 16.061], [1.038, 1.788, 16.065], [2.841, 4.941, 18.13], [-1.809, 4.037, 18.143], [-6.472, 3.139, 18.16], [-2.594, 1.803, 18.12], [-1.028, 6.271, 18.154], [2.066, 2.689, 18.148], [1.294, 6.732, 18.133], [-3.359, 5.838, 18.144], [-0.262, 2.232, 18.148], [-4.141, 3.609, 18.129], [5.175, 5.378, 18.145], [0.518, 4.473, 18.143], [-3.885, 2.252, 20.192], [-2.32, 6.717, 20.246], [0.771, 3.127, 20.256], [-3.105, 4.492, 20.237], [0.011, 0.896, 20.261], [1.543, 5.374, 20.2], [-5.441, 4.043, 20.248], [3.891, 5.826, 20.2], [-0.784, 4.923, 20.246], [3.106, 3.592, 20.211], [-1.555, 2.686, 20.217], [0.002, 7.169, 20.223]]}}], "notes_on_the_results": {"notes": ["the search could add or remove atoms at the chemical potentials given, as if from a reservoir, and the interface energy includes what that gained; had the two crystals been their only source, with pure elements left over, the same cells would give 2.28 J/m², or less if those elements reacted in turn", "the learned potential has no spin; in r²SCAN the moments were started parallel, and some may have turned over; no other start was tried, though another order may lie lower, and the real crystal may be antiferromagnetic or nonmagnetic"]}, "run_times": ["structure search with the learned potential PET-MAD, 2 runs (204 to 268 atoms): 701 to 1,284 s each on 16 vCPUs (AMD EPYC, Intel Xeon).", "r²SCAN relaxation in our DFT code (204 atoms): 545 s on 16 vCPUs (Intel Xeon).", "r²SCAN single point in our DFT code (204 atoms): 15,714 s on 16 vCPUs (Intel Xeon).", "r²SCAN relaxation of the bulk contact, strained and unstrained, in our DFT code (4 atoms): 62 s on 4 vCPUs (Intel Xeon)."]}